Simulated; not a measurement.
{"material": "amorphous Si₉₂O₈ at 2.261 g/cm³", "nominal_atomic_percent": {"O": 8.0, "Si": 92.0}, "how_its_cells_were_made": "Learned potentials (NEPs) cooled 6 melts of about 100 atoms (starting temperature 2400 to 2700 K) at 4.3 to 300 K/ps, at the stated density. Of several coolings of each, the amorphous one of lowest energy was annealed by the learned potential PET-MAD. The amorphous ones were 5 from NEP89 and 1 from the NEP fitted to PBEsol. VASP, in r²SCAN+rVV10 without spin, then relaxed each glass's atoms at 0 K. Springs hindered gas molecules from forming while it was hot. The density is an input. So fast a quench leaves far more dangling bonds than a real film has, and the composition may really crystallise or unmix.", "cell": "Number 1 of 6. One cell's values scatter about the glass's.", "atoms_in_the_cell": {"O": 8, "Si": 92}, "structure": {"method": "A learned potential's quench, last relaxed in r²SCAN+rVV10 by our DFT code.", "cubic_cell_side_angstrom": 12.582, "positions_angstrom": {"O": [[10.2, 5.19, 12.49], [11.21, 3.01, 11.48], [8.19, 7.78, 4.3], [0.65, 7.46, 12.47], [8.21, 11.24, 10.26], [2.19, 0.43, 6.93], [10.19, 2.82, 1.22], [9.95, 1.92, 3.69]], "Si": [[12.22, 9.54, 10.54], [2.82, 7.7, 10.14], [11.93, 5.11, 4.91], [11.93, 3.66, 6.8], [0.96, 9.06, 6.84], [5.16, 9.08, 3.65], [6.15, 6.55, 1.23], [4.14, 10.87, 4.8], [0.56, 4.43, 1.16], [8.86, 12.45, 6.24], [4.74, 1.0, 12.14], [6.57, 8.5, 11.06], [1.87, 3.52, 11.99], [0.01, 3.28, 10.58], [10.27, 6.17, 9.23], [10.7, 10.22, 12.19], [5.49, 4.88, 12.27], [11.83, 11.67, 1.12], [6.53, 3.24, 7.01], [1.25, 9.34, 3.34], [7.92, 5.11, 6.57], [6.22, 6.5, 9.78], [6.72, 6.94, 7.57], [3.36, 10.82, 8.92], [5.55, 11.56, 8.74], [1.91, 1.78, 3.92], [6.06, 1.17, 3.8], [9.56, 8.77, 1.02], [2.17, 0.34, 8.58], [7.98, 7.48, 12.57], [2.98, 8.63, 7.95], [10.94, 7.31, 2.3], [9.24, 2.15, 8.46], [3.02, 5.25, 6.48], [7.89, 12.35, 0.92], [2.39, 7.41, 2.6], [11.04, 3.84, 0.29], [9.38, 3.03, 2.63], [11.74, 1.21, 6.38], [4.81, 7.01, 4.55], [2.48, 1.35, 0.02], [9.14, 5.8, 11.36], [6.23, 5.54, 3.36], [0.15, 1.06, 9.79], [1.81, 10.61, 5.19], [11.59, 8.96, 3.88], [5.33, 2.91, 0.95], [0.47, 6.73, 1.34], [4.14, 5.79, 10.49], [10.09, 5.3, 3.42], [5.56, 1.11, 9.88], [4.61, 12.19, 2.85], [7.5, 9.27, 4.0], [5.62, 11.72, 0.73], [10.42, 0.68, 9.81], [4.46, 7.11, 6.83], [7.28, 10.11, 9.52], [7.25, 4.6, 10.74], [7.64, 10.46, 5.97], [1.22, 4.68, 8.01], [2.86, 5.4, 3.94], [3.28, 9.83, 10.98], [10.37, 8.09, 7.75], [11.79, 9.98, 8.24], [2.5, 0.37, 2.13], [0.98, 4.03, 3.47], [4.46, 8.19, 1.59], [1.34, 10.57, 11.86], [10.34, 0.61, 4.62], [9.21, 11.86, 11.41], [8.68, 10.53, 2.35], [10.71, 11.26, 3.25], [10.66, 12.14, 7.78], [1.18, 0.33, 5.63], [7.31, 2.01, 1.98], [3.71, 2.1, 8.87], [5.02, 9.63, 12.41], [1.37, 10.86, 1.59], [12.43, 5.53, 9.7], [0.62, 7.43, 10.83], [4.57, 3.9, 3.07], [0.61, 0.19, 11.91], [11.89, 7.58, 5.85], [7.15, 2.73, 9.25], [8.2, 6.11, 4.44], [9.85, 4.32, 7.82], [8.11, 8.89, 7.62], [4.22, 3.22, 6.78], [4.11, 2.26, 4.65], [2.79, 4.01, 9.81], [6.88, 1.1, 5.97], [5.69, 11.69, 6.41]]}}, "density": {"method": "It's an input.", "g_per_cm3": 2.26}, "pressure": {"method": "The static pressure at that density, in r²SCAN+rVV10 by our DFT code.", "known_error": "It was within 1.5 GPa of VASP's in 19 films. It depends on the quench, and isn't a prediction of a deposited film's stress.", "gpa": -0.9}, "thermal_conductivity": {"method": "Calculated by the harmonic theory of Allen and Feldman, in r²SCAN+rVV10 without spin, by our plane-wave PAW DFT code. That relaxed the cell's atoms again at its volume, to 0.003 eV/Å, and found its force constants by perturbation theory, at 500 eV and the k-point (¼, ¼, ¼). They were interpolated to 4×4×4 wavevectors. The long-ranged forces of the Born charges are left out in this cell, where the filled and empty levels at that k-point, which may be a defect's, lie within 0.5 eV, and the levels there are smeared by 0.05 eV. A mode's diffusivity sums its couplings to the others by the heat flux, and we gave that sum's delta function a Gaussian's standard deviation of 1.1 meV, which is four spacings of the lower half of the modes. The modes have Bose–Einstein statistics, and the structure is frozen at every temperature. Anharmonicity, the long free paths of sound waves, any electrons' heat and a film's interfaces are left out.", "known_error": "It failed its check, and can read far too low. For 17 films of silicon nitride, silicon and carbon at room temperature, it gave a median 0.7 of the measured value, and 0.4 to 1.0 for eight in ten. It told them apart no better than one constant does. Hydrogenated silicon came out at a third of the measured value, and a bulk diamond-like carbon at under a tenth. Three carbon films read 0.8 to 1.5 at room temperature, and 0.4 to 0.9 at 100 K.", "cautions": ["Some of these results are doubtful; see the notes after them."], "at_300_k_w_per_m_k": 0.767, "along_x_y_and_z_at_300_k_w_per_m_k": [0.72, 0.77, 0.81], "by_temperature_w_per_m_k": {"100 K": 0.466, "150 K": 0.61, "200 K": 0.691, "250 K": 0.738, "300 K": 0.767, "400 K": 0.799, "500 K": 0.814, "600 K": 0.823}, "notes_on_the_results": {"cautions": ["In this cell, halving or doubling the Gaussian changes the value at 100 K by 15%."]}}, "run_times": ["r²SCAN+rVV10 relaxation, perturbation theory and Allen–Feldman sums in our DFT code (100 atoms): 1,436 s on 16 vCPUs (AMD EPYC)."]}